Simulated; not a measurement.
{"formula": "Ti4Ru5Zn", "space_group": "P4/mmm", "property": "plasma frequency and Fermi velocity", "method": {"name": "r²SCAN", "program": "The DFT code and BoltzTraP2 26.3.1", "known_error": "In our tests on 28 metals, its plasma frequencies missed the measured ones by 13% in the median and were mostly too high, most of all in the magnets Fe and FeSn, at 1.7 and 2.6 times the measured."}, "notes": ["BoltzTraP2 interpolated the bands from 891 irreducible k-points. The sums over the Fermi surface are at 300 K, without spin–orbit coupling. The plasma frequency is Drude's, unscreened. All electrons are taken to have one mean free path λ, which isn't calculated. Correlations that make electrons heavier are left out."], "values": {"plasma_frequency_eV": 4.57, "rms_fermi_velocity_1e5_m_per_s": 5.16, "resistivity_times_mean_free_path_1e-16_ohm_m2": 13.6, "lowest_plasma_frequency_eV": 4.38, "highest_plasma_frequency_eV": 4.66, "resistivity_times_mean_free_path_along_best_axis_1e-16_ohm_m2": 13.5, "resistivity_times_mean_free_path_along_worst_axis_1e-16_ohm_m2": 13.6}, "structure": {"cell": {"a": 3.066, "c": 15.115}, "sites": [["Ti", "2g", 0, 0, 0.1028], ["Ti", "2g", 0, 0, 0.308], ["Ru", "1c", 0.5, 0.5, 0], ["Ru", "2h", 0.5, 0.5, 0.2004], ["Ru", "2h", 0.5, 0.5, 0.3996], ["Zn", "1b", 0, 0, 0.5]], "relaxed_in": "r²SCAN", "starting_structure": "a calculated one from the Alexandria database"}, "ground_state": {"method": "r²SCAN", "program": "dft", "energy_above_hull_meV_per_atom": 2, "magnetic_order": "none"}, "notes_on_the_results": {"notes": ["The plasma frequency is 4.66 eV in the ab plane and 4.38 along c, with a root mean square of 4.57. On their own k-mesh, these sums have 0.43 states per eV and atom at the Fermi level.", "The resistivity times λ is 13.6 × 10⁻¹⁶ Ω m² in the ab plane and 13.5 along c, with a harmonic mean of 13.6."]}, "run_times": {"this_property": ["r²SCAN single point with band energies (10 atoms, 324 k-points, bands at 63 k-points): 15 s on 4 vCPUs (AMD EPYC).", "r²SCAN single point with band energies, 6 runs (10 atoms, 324 k-points): from 9 s (bands at 144 k-points) to 22 s (bands at 891 k-points) on 16 vCPUs (AMD EPYC), summing to 95 s.", "BoltzTraP2, band interpolation and Boltzmann transport, 4 runs (10 atoms, 10 bands): from 8 s (63 irreducible k-points) to 12 s (891 irreducible k-points) on 4 vCPUs (Intel Xeon), summing to 37 s.", "Together these used 29 vCPU-minutes."]}}